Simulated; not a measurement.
{"series": "XPS lines: Si in place of the oxide's cation at the interface, for monoclinic HfO₂ between electrodes, by the electrode", "what_changes": "the electrode. The atom with the hole differs too, as each member says", "about": "These values are gathered from the members' own records, and the series may have further members that aren't given here. A pair of members is compared in the methods that have both. The methods disagree on it if two put it in opposite orders, each by more than any stated margin, and it's otherwise too close to tell if one is within that margin. Signs are counted likewise. A percentage is null where the mean size is within the margin. Agreement between methods doesn't show that they're right.", "quantities": [{"quantity": "the change that the defect makes in an atom's O 1s binding energy, in eV", "methods_and_checks": ["XPS binding energies by ΔSCF in VASP 6.6.1, with plane waves to 420 eV and PAW potentials, in the meta-GGA r²SCAN, the meta-GGA LAK and the GGA PBEsol, each self-consistent. A binding energy is the total energy with one core electron taken from one atom, less the ground state's, with the atoms held. The valence electrons relax about the hole. The hole is spherical and has no spin, and the other core electrons are frozen, so there are no multiplets, spin–orbit splittings, satellites or widths. The structures were relaxed beforehand in our DFT code's r²SCAN. The runs have the one k-point (¼, ¼, 0), 0.2 eV of Gaussian smearing and no spin. The electron goes to the Fermi level, so the cell stays neutral. The hole's periodic images are removed by this study's own model of a Gaussian charge between grounded plates, with the oxide's calculated optical permittivity. The metal's electrons screen the hole, partly on its own atom, whose gain is counted in the bands within about 1 eV of the Fermi level. Holes are made only in the metal and within about 5.5 Å of it, since in so small a cell a further one and its images can pull the oxide's conduction band down to the Fermi level. The defect has the lowest form that a search found near its site, from starts that were built by rule or proposed by learned potentials. It's named as it was built, and its bonds show what it became. Only a few of the added and near atoms have a hole. Most near ones were picked for a bond to an added atom or for the largest change of their potential in our DFT code, so they aren't typical. The Fermi level sets its charge. Its own images are removed by that model too, with the static permittivity and a charge that is fitted to the far atoms' levels. Each binding energy is calculated as a difference from the same line in a gas, and put on an absolute scale by the measured O 1s at 539.9 eV in H₂O (as given in Huang, J. Chem. Theory Comput., 20, 7990, 2024). A shift uses no measured value. Against measurements, this study's HSE06 values (r²SCAN's at metals) were off on average by 0.32 eV (28.4%) in 55 shifts of atoms at interfaces or defects (with the right sign in 50 of the 51 of 0.3 eV or more), 0.33 eV (12.1%) in 16 shifts between layers (with the right sign in 16 of the 16 of 0.3 eV or more) and 0.42 eV (42% of a typical shift of 1 eV) in 38 lines counted from another element's or from a metal's Fermi level. Our marks are 25% with nine right signs in ten for each of the first two groups, and 0.5 eV for the third. By those, the first misses. Without GeO₂'s values, whose miss led us to change Ge's PAW file, the first group was 0.29 eV (26.6%) off, and the first misses. 49 more measured values have no calculated one. A measured peak's assignment to a bonding is itself often inferred, and some were measured on another shell, as Ga's and Ge's 3d. Of the shifts in the first two groups, O's 12 were 0.50 eV (32.1%) off. As a test of the frozen core, HSE06's shifts between gas molecules were set against all-electron ΔSCF in PySCF: O 1s was, on average over 15 shifts, 0.02 eV (1%) off. Each value is one atom's, in one small model, and atoms of one bonding differ by a few tenths of an eV in a glass. The core is frozen but for the hole."], "members": [{"member": "Pt(111), on the oxide's (010) face: Si in place of Hf (built at Hf91), 3.2 Å into the monoclinic HfO₂(010) from the electrode's outer plane at interface 1: O106, bonded to the added Si, with bonds to three Hf and one Si", "note": "With the defect, Si249 lies 1.4 Å from the site of Hf91, on which it was put.", "r²SCAN": 1.37, "LAK": 1.4, "PBEsol": 1.28}, {"member": "Pt(111), on the oxide's (010) face: Si in place of Hf (built at Hf91), 3.2 Å into the monoclinic HfO₂(010) from the electrode's outer plane at interface 1: O99, bonded to the added Si, with bonds to two Hf and one Si", "note": "With the defect, Si249 lies 1.4 Å from the site of Hf91, on which it was put.", "r²SCAN": 1.02, "LAK": 1.07, "PBEsol": 0.95}, {"member": "TiN(001) with 3.7 more O per nm², on the oxide's (010) face: Si in place of Hf (built at Hf131), 3.6 Å into the monoclinic HfO₂(010) from the electrode's outer plane at interface 1: O143, bonded to the added Si, with bonds to three Hf and one Si", "note": "With the defect, 4 bonds beyond the defect's own atoms have formed or broken, so the changes include a rearrangement of the stack.", "r²SCAN": 1.01, "LAK": 1.05, "PBEsol": 0.95}, {"member": "TiN(001) with 3.7 more O per nm², on the oxide's (010) face: Si in place of Hf (built at Hf131), 3.6 Å into the monoclinic HfO₂(010) from the electrode's outer plane at interface 1: O147, bonded to the added Si, with bonds to three Hf and one Si", "note": "With the defect, 4 bonds beyond the defect's own atoms have formed or broken, so the changes include a rearrangement of the stack.", "r²SCAN": 0.82, "LAK": 0.88, "PBEsol": 0.76}, {"member": "TiN(001) with 7.5 more O per nm², on the oxide's (010) face: Si in place of Hf (built at Hf130), 3.4 Å into the monoclinic HfO₂(010) from the electrode's outer plane at interface 1: O124, 3.1 Å from the defect's centre, with bonds to two Ti and one Hf", "r²SCAN": 0.08, "LAK": 0.08, "PBEsol": 0.07}, {"member": "TiN(001) with 7.5 more O per nm², on the oxide's (010) face: Si in place of Hf (built at Hf130), 3.4 Å into the monoclinic HfO₂(010) from the electrode's outer plane at interface 1: O146, bonded to the added Si, with bonds to three Hf and one Si", "r²SCAN": 1.23, "LAK": 1.25, "PBEsol": 1.15}, {"member": "TiN(001), on the oxide's (010) face: Si in place of Hf (built at Hf136), 3.1 Å into the monoclinic HfO₂(010) from the electrode's outer plane at interface 1: O140, bonded to the added Si, with bonds to one Hf and one Si", "note": "With the defect, 12 bonds beyond the defect's own atoms have formed or broken, so the changes include a rearrangement of the stack.", "r²SCAN": 1.36, "LAK": 1.41, "PBEsol": 1.26}, {"member": "TiN(001), on the oxide's (010) face: Si in place of Hf (built at Hf136), 3.1 Å into the monoclinic HfO₂(010) from the electrode's outer plane at interface 1: O146, bonded to the added Si, with bonds to two Hf, one Si and one Ti", "note": "With the defect, 12 bonds beyond the defect's own atoms have formed or broken, so the changes include a rearrangement of the stack.", "r²SCAN": 1.24, "LAK": 1.3, "PBEsol": 1.15}, {"member": "Ti₃AlC(001), on the oxide's (001) face: Si in place of Hf (built at Hf114), 2.9 Å into the monoclinic HfO₂(001) from the electrode's outer plane at interface 1: O104, bonded to the added Si, with bonds to one Hf, one Si and one Ti", "r²SCAN": 1.07, "LAK": 1.11, "PBEsol": 0.99}, {"member": "Ti₃AlC(001), on the oxide's (001) face: Si in place of Hf (built at Hf114), 2.9 Å into the monoclinic HfO₂(001) from the electrode's outer plane at interface 1: O134, bonded to the added Si, with bonds to two Hf and one Si", "r²SCAN": 1.18, "LAK": 1.24, "PBEsol": 1.08}, {"member": "W(110) with 5.6 more O per nm², on the oxide's (010) face: Si in place of Hf (built at Hf85), 2.0 Å into the monoclinic HfO₂(010) from the electrode's outer plane at interface 1: O97, 3.0 Å from the defect's centre, with bonds to three Hf", "note": "With the defect, 9 bonds beyond the defect's own atoms have formed or broken, so the changes include a rearrangement of the stack.", "r²SCAN": -0.71, "LAK": -0.71, "PBEsol": -0.65}, {"member": "W(110), on the oxide's (010) face: Si in place of Hf (built at Hf85), 2.8 Å into the monoclinic HfO₂(010) from the electrode's outer plane at interface 1: O76, bonded to the added Si, with bonds to three W and one Si", "note": "With the defect, O76 lies 1.5 Å from its own site in the clean stack; 8 bonds beyond the defect's own atoms have formed or broken, so the changes include a rearrangement of the stack.", "r²SCAN": 0.42, "LAK": 0.42, "PBEsol": 0.47}], "agreement": {"margin": 0.1, "all methods": {"on_each_member's_sign": {"agree": 11, "disagree": 0, "too_close_to_tell": 1}, "on_each_pair's_order": {"agree": 57, "disagree": 0, "too_close_to_tell": 9}}, "LAK against r²SCAN": {"on_each_member's_sign": {"agree": 11, "disagree": 0, "too_close_to_tell": 1}, "on_each_pair's_order": {"agree": 58, "disagree": 0, "too_close_to_tell": 8}, "mean_difference": 0.0342, "mean_absolute_difference_as_percent_of_the_mean_size": 3.6, "mean_absolute_difference_in_changes_between_members_as_percent_of_their_mean_size": 4.3}, "PBEsol against r²SCAN": {"on_each_member's_sign": {"agree": 11, "disagree": 0, "too_close_to_tell": 1}, "on_each_pair's_order": {"agree": 58, "disagree": 0, "too_close_to_tell": 8}, "mean_difference": -0.0525, "mean_absolute_difference_as_percent_of_the_mean_size": 7.4, "mean_absolute_difference_in_changes_between_members_as_percent_of_their_mean_size": 9.1}}}, {"quantity": "the added atom's Si 2p binding energy from the Fermi level, in eV", "methods_and_checks": ["XPS binding energies by ΔSCF in VASP 6.6.1, with plane waves to 420 eV and PAW potentials, in the meta-GGA r²SCAN, the meta-GGA LAK and the GGA PBEsol, each self-consistent. A binding energy is the total energy with one core electron taken from one atom, less the ground state's, with the atoms held. The valence electrons relax about the hole. The hole is spherical and has no spin, and the other core electrons are frozen, so there are no multiplets, spin–orbit splittings, satellites or widths. The structures were relaxed beforehand in our DFT code's r²SCAN. The runs have the one k-point (¼, ¼, 0), 0.2 eV of Gaussian smearing and no spin. The electron goes to the Fermi level, so the cell stays neutral. The hole's periodic images are removed by this study's own model of a Gaussian charge between grounded plates, with the oxide's calculated optical permittivity. The metal's electrons screen the hole, partly on its own atom, whose gain is counted in the bands within about 1 eV of the Fermi level. Holes are made only in the metal and within about 5.5 Å of it, since in so small a cell a further one and its images can pull the oxide's conduction band down to the Fermi level. The defect has the lowest form that a search found near its site, from starts that were built by rule or proposed by learned potentials. It's named as it was built, and its bonds show what it became. Only a few of the added and near atoms have a hole. Most near ones were picked for a bond to an added atom or for the largest change of their potential in our DFT code, so they aren't typical. The Fermi level sets its charge. Its own images are removed by that model too, with the static permittivity and a charge that is fitted to the far atoms' levels. Each binding energy is calculated as a difference from the same line in a gas, and put on an absolute scale by the measured Si 2p at 107.3 eV in SiH₄ (as given in Ozaki, arXiv:1607.05544, 2016). A shift uses no measured value. Against measurements, this study's HSE06 values (r²SCAN's at metals) were off on average by 0.32 eV (28.4%) in 55 shifts of atoms at interfaces or defects (with the right sign in 50 of the 51 of 0.3 eV or more), 0.33 eV (12.1%) in 16 shifts between layers (with the right sign in 16 of the 16 of 0.3 eV or more) and 0.42 eV (42% of a typical shift of 1 eV) in 38 lines counted from another element's or from a metal's Fermi level. Our marks are 25% with nine right signs in ten for each of the first two groups, and 0.5 eV for the third. By those, the first misses. Without GeO₂'s values, whose miss led us to change Ge's PAW file, the first group was 0.29 eV (26.6%) off, and the first misses. 49 more measured values have no calculated one. A measured peak's assignment to a bonding is itself often inferred, and some were measured on another shell, as Ga's and Ge's 3d. Of the shifts in the first two groups, Si's 36 were 0.20 eV (10.8%) off. As a test of the frozen core, HSE06's shifts between gas molecules were set against all-electron ΔSCF in PySCF: Si 2p was, on average over 5 shifts, 0.26 eV (12%) too large. Each value is one atom's, in one small model, and atoms of one bonding differ by a few tenths of an eV in a glass. The core is frozen but for the hole."], "members": [{"member": "Pt(111), on the oxide's (010) face: Si in place of Hf (built at Hf91), 3.2 Å into the monoclinic HfO₂(010) from the electrode's outer plane at interface 1: Si249, added, with bonds to five O", "note": "With the defect, Si249 lies 1.4 Å from the site of Hf91, on which it was put.", "r²SCAN": 102.4, "LAK": 102.54, "PBEsol": 102.22}, {"member": "TiN(001) with 3.7 more O per nm², on the oxide's (010) face: Si in place of Hf (built at Hf131), 3.6 Å into the monoclinic HfO₂(010) from the electrode's outer plane at interface 1: Si297, added, with bonds to four O", "note": "With the defect, 4 bonds beyond the defect's own atoms have formed or broken, so the changes include a rearrangement of the stack.", "r²SCAN": 103.0, "LAK": 103.19, "PBEsol": 102.72}, {"member": "TiN(001) with 7.5 more O per nm², on the oxide's (010) face: Si in place of Hf (built at Hf130), 3.4 Å into the monoclinic HfO₂(010) from the electrode's outer plane at interface 1: Si305, added, with bonds to five O", "r²SCAN": 102.95, "LAK": 103.1, "PBEsol": 102.65}, {"member": "TiN(001), on the oxide's (010) face: Si in place of Hf (built at Hf136), 3.1 Å into the monoclinic HfO₂(010) from the electrode's outer plane at interface 1: Si289, added, with bonds to four O", "note": "With the defect, 12 bonds beyond the defect's own atoms have formed or broken, so the changes include a rearrangement of the stack.", "r²SCAN": 103.69, "LAK": 103.92, "PBEsol": 103.32}, {"member": "Ti₃AlC(001), on the oxide's (001) face: Si in place of Hf (built at Hf114), 2.9 Å into the monoclinic HfO₂(001) from the electrode's outer plane at interface 1: Si277, added, with bonds to four O", "r²SCAN": 103.64, "LAK": 103.81, "PBEsol": 103.34}, {"member": "W(110) with 5.6 more O per nm², on the oxide's (010) face: Si in place of Hf (built at Hf85), 2.0 Å into the monoclinic HfO₂(010) from the electrode's outer plane at interface 1: Si256, added, with bonds to three O and one W", "note": "With the defect, 9 bonds beyond the defect's own atoms have formed or broken, so the changes include a rearrangement of the stack.", "r²SCAN": 101.53, "LAK": 101.63, "PBEsol": 101.49}, {"member": "W(110), on the oxide's (010) face: Si in place of Hf (built at Hf85), 2.8 Å into the monoclinic HfO₂(010) from the electrode's outer plane at interface 1: Si244, added, with bonds to four O", "note": "With the defect, O76 lies 1.5 Å from its own site in the clean stack; 8 bonds beyond the defect's own atoms have formed or broken, so the changes include a rearrangement of the stack.", "r²SCAN": 102.05, "LAK": 102.12, "PBEsol": 102.0}], "agreement": {"margin": 0.1, "all methods": {"on_each_member's_sign": {"agree": 7, "disagree": 0}, "on_each_pair's_order": {"agree": 19, "disagree": 0, "too_close_to_tell": 2}}, "LAK against r²SCAN": {"on_each_member's_sign": {"agree": 7, "disagree": 0}, "on_each_pair's_order": {"agree": 19, "disagree": 0, "too_close_to_tell": 2}, "mean_difference": 0.15, "mean_absolute_difference_as_percent_of_the_mean_size": 0.1, "mean_absolute_difference_in_changes_between_members_as_percent_of_their_mean_size": 6.7}, "PBEsol against r²SCAN": {"on_each_member's_sign": {"agree": 7, "disagree": 0}, "on_each_pair's_order": {"agree": 19, "disagree": 0, "too_close_to_tell": 2}, "mean_difference": -0.217, "mean_absolute_difference_as_percent_of_the_mean_size": 0.2, "mean_absolute_difference_in_changes_between_members_as_percent_of_their_mean_size": 15.7}}}, {"quantity": "the change that the defect makes in an atom's W 4f binding energy, in eV", "methods_and_checks": ["XPS binding energies by ΔSCF in VASP 6.6.1, with plane waves to 420 eV and PAW potentials, in the meta-GGA r²SCAN, the meta-GGA LAK and the GGA PBEsol, each self-consistent. A binding energy is the total energy with one core electron taken from one atom, less the ground state's, with the atoms held. The valence electrons relax about the hole. The hole is spherical and has no spin, and the other core electrons are frozen, so there are no multiplets, spin–orbit splittings, satellites or widths. The structures were relaxed beforehand in our DFT code's r²SCAN. The runs have the one k-point (¼, ¼, 0), 0.2 eV of Gaussian smearing and no spin. The electron goes to the Fermi level, so the cell stays neutral. The hole's periodic images are removed by this study's own model of a Gaussian charge between grounded plates, with the oxide's calculated optical permittivity. The metal's electrons screen the hole, partly on its own atom, whose gain is counted in the bands within about 1 eV of the Fermi level. Holes are made only in the metal and within about 5.5 Å of it, since in so small a cell a further one and its images can pull the oxide's conduction band down to the Fermi level. The defect has the lowest form that a search found near its site, from starts that were built by rule or proposed by learned potentials. It's named as it was built, and its bonds show what it became. Only a few of the added and near atoms have a hole. Most near ones were picked for a bond to an added atom or for the largest change of their potential in our DFT code, so they aren't typical. The Fermi level sets its charge. Its own images are removed by that model too, with the static permittivity and a charge that is fitted to the far atoms' levels. Each binding energy is calculated as a difference from the same line in a gas, and put on an absolute scale by the measured W 4f₇/₂ at 37.92 eV in W(CO)₆ (as given in Chen, Lawrence Berkeley Laboratory preprint LBL-11443, 1980). A shift uses no measured value. Against measurements, this study's HSE06 values (r²SCAN's at metals) were off on average by 0.32 eV (28.4%) in 55 shifts of atoms at interfaces or defects (with the right sign in 50 of the 51 of 0.3 eV or more), 0.33 eV (12.1%) in 16 shifts between layers (with the right sign in 16 of the 16 of 0.3 eV or more) and 0.42 eV (42% of a typical shift of 1 eV) in 38 lines counted from another element's or from a metal's Fermi level. Our marks are 25% with nine right signs in ten for each of the first two groups, and 0.5 eV for the third. By those, the first misses. Without GeO₂'s values, whose miss led us to change Ge's PAW file, the first group was 0.29 eV (26.6%) off, and the first misses. 49 more measured values have no calculated one. A measured peak's assignment to a bonding is itself often inferred, and some were measured on another shell, as Ga's and Ge's 3d. Of the shifts in the first two groups, W's 3 were 0.08 eV (22%) off, too small. As a test of the frozen core, HSE06's shifts between gas molecules were set against all-electron ΔSCF in PySCF: W 4f was, in one shift, 0.20 eV (5%) too large. Each value is one atom's, in one small model, and atoms of one bonding differ by a few tenths of an eV in a glass. The core is frozen but for the hole."], "members": [{"member": "W(110) with 5.6 more O per nm², on the oxide's (010) face: Si in place of Hf (built at Hf85), 2.0 Å into the monoclinic HfO₂(010) from the electrode's outer plane at interface 1: W75, bonded to the added Si, with bonds to ten W, one Hf and one Si", "note": "With the defect, 9 bonds beyond the defect's own atoms have formed or broken, so the changes include a rearrangement of the stack.", "r²SCAN": -0.58, "LAK": -0.59, "PBEsol": -0.53}, {"member": "W(110), on the oxide's (010) face: Si in place of Hf (built at Hf85), 2.8 Å into the monoclinic HfO₂(010) from the electrode's outer plane at interface 1: W72, 2.7 Å from the defect's centre, with bonds to eight W and one O", "note": "With the defect, O76 lies 1.5 Å from its own site in the clean stack; 8 bonds beyond the defect's own atoms have formed or broken, so the changes include a rearrangement of the stack.", "r²SCAN": 0.26, "LAK": 0.3, "PBEsol": 0.23}], "agreement": {"margin": 0.1, "all methods": {"on_each_member's_sign": {"agree": 2, "disagree": 0}, "on_each_pair's_order": {"agree": 1, "disagree": 0}}, "LAK against r²SCAN": {"on_each_member's_sign": {"agree": 2, "disagree": 0}, "on_each_pair's_order": {"agree": 1, "disagree": 0}, "mean_difference": 0.015, "mean_absolute_difference_as_percent_of_the_mean_size": 6.0, "mean_absolute_difference_in_changes_between_members_as_percent_of_their_mean_size": 6.0}, "PBEsol against r²SCAN": {"on_each_member's_sign": {"agree": 2, "disagree": 0}, "on_each_pair's_order": {"agree": 1, "disagree": 0}, "mean_difference": 0.01, "mean_absolute_difference_as_percent_of_the_mean_size": 9.5, "mean_absolute_difference_in_changes_between_members_as_percent_of_their_mean_size": 9.5}}}]}